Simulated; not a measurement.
{"formula": "BaSrPdIn", "space_group": "R3m", "property": "magnetic moments under pressure", "method": {"name": "r²SCAN+rVV10, from cells of slightly less and more volume with the shape and atoms relaxed, at 0 K", "program": "dft", "known_error": "In our tests of r²SCAN on three strongly magnetic metals, the net moment's fall with pressure was within 12% of the measured one in two of them, but three times too small in YFe₂, and in 29 crystals whose d ln m/d ln V was 1 or more, another meta-GGA found no magnetic order in half, and typically differed by a factor of two in the rest."}, "notes": ["Its molecules, chains or layers are only weakly bound to one another, so the modulus, and any slope per GPa, is rough.", "The remaining notes are on the crystal's structure and ground state.", "r²SCAN+rVV10 can give a metal moments that are too large, or that the real one lacks, and can choose the wrong order."], "caution": "Some of these results are doubtful; see the notes after them.", "structure": {"cell": {"a": 4.707, "c": 24.233}, "sites": [["Ba", "3a", 0, 0, 0], ["Sr", "3a", 0, 0, 0.1722], ["Pd", "3a", 0, 0, 0.4225], ["In", "3a", 0, 0, 0.758]], "relaxed_in": "r²SCAN+rVV10", "starting_structure": "a calculated one from the Alexandria database"}, "values": {"log_moment_slope_with_log_volume": -2.39, "hydrostatic_bulk_modulus_GPa": 15.2}, "ground_state": {"method": "r²SCAN+rVV10", "program": "dft", "energy_above_hull_meV_per_atom": 113, "magnetic_order": "ferromagnetic", "kind_of_order_is_decided_in_this_method": false}, "notes_on_the_results": {"notes": ["With 2% less and more volume (steps of 0.02 in ln V), and the shape and atoms relaxed, in the same magnetic order, the pressure changes by +0.32 and −0.29 GPa, which is a bulk modulus of 15.2 GPa. Each 1% of volume changes a by 0.11% and c by 0.79%.", "The integral of the spin density's size, which is 0.21 μB per atom, changes by +4.56% when squeezed and by −5.00% when stretched, so d ln m/d ln V is −2.39. The net moment changes by −0.029 and +0.035 μB per formula unit.", "In this method a strain lowers the structure's energy, so it is mechanically unstable, and these results are for it with its symmetry kept.", "The remaining notes are on the crystal's structure and ground state.", "The magnetic order is undecided, since no order with opposed spins was tried."]}, "run_times": {"this_property": ["r²SCAN+rVV10 relaxation in a fixed cell, 5 runs (4 atoms, 1,372 k-points, spin-polarised): from 52 s (1 step) to 3.6 min (4 steps) on 16 vCPUs (Intel Xeon), summing to 7.8 min."]}}